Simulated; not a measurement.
{"series": "The resistivity of foreign atoms on the Si site of Ru2Si", "what_changes": "the foreign element", "about": "These values are gathered from the members' own records, and the series may have further members that aren't given here. A pair of members is compared in the methods that have both. The methods disagree on it if two put it in opposite orders, each by more than any stated margin, and it's otherwise too close to tell if one is within that margin. Signs are counted likewise. A percentage is null where the mean size is within the margin. Agreement between methods doesn't show that they're right.", "quantities": [{"quantity": "the added resistivity in the dilute limit, in µΩ·cm per at.%, as a mean over directions", "methods_and_checks": ["The cold residual resistivity of a lone relaxed defect, by plane-wave PAW DFT, with no spin–orbit coupling. This method passed its lab check on elemental metals. The main method differed from the measured residual resistivities of 67 solutes and vacancies, in 12 elemental metals, by 30% on average, where our limit for passing is 35%. The 6 vacancies were off by a factor of 1.6 on average (5 too high), and the 12 solutes in cobalt by a factor of 1.6 on average (11 too low). The worst was a magnetic solute, too low by a factor of 4.9 in r²SCAN, but within a quarter in three other functionals. The main method differed from 6 less certain values, among them Ru's only two, by a factor of 2.3 on average. We found no measurement for Rh, Ir or a compound."], "members": [{"member": "C bound to a vacancy on the Si site", "r²SCAN": 20.8, "PBEsol": 20.0, "RPBE": 20.6, "LAK": 22.4}, {"member": "N bound to a vacancy on the Si site", "r²SCAN": 28.3, "PBEsol": 27.4, "RPBE": 28.1, "LAK": 30.1}, {"member": "O", "r²SCAN": 29.7, "PBEsol": 28.2, "RPBE": 28.9, "LAK": 31.7}, {"member": "Cl", "r²SCAN": 18.2, "PBEsol": 18.1, "RPBE": 18.8, "LAK": 18.7}], "agreement": {"margin": 0.1, "all methods": {"on_each_member's_sign": {"agree": 4, "disagree": 0}, "on_each_pair's_order": {"agree": 6, "disagree": 0}}, "PBEsol against r²SCAN": {"on_each_member's_sign": {"agree": 4, "disagree": 0}, "on_each_pair's_order": {"agree": 6, "disagree": 0}, "mean_difference": -0.825, "mean_absolute_difference_as_percent_of_the_mean_size": 3.4, "mean_absolute_difference_in_changes_between_members_as_percent_of_their_mean_size": 10.2}, "RPBE against r²SCAN": {"on_each_member's_sign": {"agree": 4, "disagree": 0}, "on_each_pair's_order": {"agree": 6, "disagree": 0}, "mean_difference": -0.15, "mean_absolute_difference_as_percent_of_the_mean_size": 1.9, "mean_absolute_difference_in_changes_between_members_as_percent_of_their_mean_size": 10.0}, "LAK against r²SCAN": {"on_each_member's_sign": {"agree": 4, "disagree": 0}, "on_each_pair's_order": {"agree": 6, "disagree": 0}, "mean_difference": 1.47, "mean_absolute_difference_as_percent_of_the_mean_size": 6.1, "mean_absolute_difference_in_changes_between_members_as_percent_of_their_mean_size": 11.2}}}]}